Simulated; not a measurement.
{"formula": "NaLiHgSe2", "space_group": "C2/m", "property": "effective masses", "method": {"name": "r²SCAN+rVV10 without spin–orbit coupling or phonons, as the bare bands' conductivity masses, averaged over each edge's carriers at 300 K", "program": "The DFT code and BoltzTraP2 26.3.1", "known_error": "In our tests against HSE06 with spin–orbit coupling, r²SCAN's mean masses were 8% off for the electrons of 12 semiconductors and 13% off for the holes of nine, which were mostly too light."}, "notes": ["A carrier's mass is the harmonic mean over directions.", "The distance to the next band is the least at one k-point, among the states within 0.1 eV of the edge.", "Spin–orbit coupling on its heavy atoms can change the masses markedly.", "The remaining notes are on the crystal's structure and ground state.", "Without spin–orbit coupling, a narrow gap in r²SCAN+rVV10 of a compound of Sb, Te, Hg or Tl can be too wide as well as too narrow."], "structure": {"cell": {"a": 14.008, "b": 4.203, "c": 8.316, "beta": 97.72}, "sites": [["Na", "4i", 0.2107, 0, 0.1935], ["Li", "4i", 0.1584, 0, 0.5659], ["Hg", "4i", 0.4775, 0, 0.2377], ["Se", "4i", 0.1278, 0, 0.8611], ["Se", "4i", 0.3563, 0, 0.5977]], "relaxed_in": "r²SCAN+rVV10", "starting_structure": "a calculated one from the Alexandria database"}, "values": {"electron_mass_mₑ": 0.16, "electron_masses_by_direction_mₑ": {"along b": 0.11, "at 3° from [101]": 0.14, "at 22° from c": 0.44}, "electron_density_of_states_mass_mₑ": 0.18, "effective_density_of_conduction_states_at_300_K_per_cm3": 1.9e+18, "conduction_bottom_at": "Γ", "distance_to_the_next_conduction_band_eV": 1.65, "hole_mass_mₑ": 0.56, "hole_masses_by_direction_mₑ": {"along b": 0.21, "along [101]": 1.8, "at 25° from c": 15}, "hole_density_of_states_mass_mₑ": 1.6, "effective_density_of_valence_states_at_300_K_per_cm3": 5.2e+19, "valence_top_at": "Γ", "distance_to_the_next_valence_band_eV": 0.21}, "ground_state": {"method": "r²SCAN+rVV10", "program": "dft", "energy_above_hull_meV_per_atom": 37, "magnetic_order": "none"}, "run_times": {"this_property": ["r²SCAN+rVV10 single point with band energies, 6 runs (10 atoms, 48 k-points): from 6 s (bands at 229 k-points) to 28 s (bands at 207 k-points) on 16 vCPUs, summing to 87 s.", "BoltzTraP2, band interpolation and Boltzmann transport (10 atoms, 3 bands, 724 irreducible k-points): 23 s on 4 vCPUs (AMD EPYC).", "Together these used 25 vCPU-minutes."]}}